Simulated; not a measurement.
{"formula": "LaYGe2", "space_group": "Amm2", "property": "magnetic moments under pressure", "method": {"name": "r²SCAN, from cells of slightly less and more volume with the shape and atoms relaxed, at 0 K", "program": "dft", "known_error": "In our tests of r²SCAN on three strongly magnetic metals, the net moment's fall with pressure was within 12% of the measured one in two of them, but three times too small in YFe₂, and in 29 crystals whose d ln m/d ln V was 1 or more, another meta-GGA found no magnetic order in half, and typically differed by a factor of two in the rest."}, "caution": "The crystal's structure or ground state is in some doubt; see the notes after the results.", "values": {"log_moment_slope_with_log_volume": -0.55, "hydrostatic_bulk_modulus_GPa": 74.3}, "structure": {"cell": {"a": 4.057, "b": 4.448, "c": 11.098}, "sites": [["La", "2a", 0, 0, 0], ["Y", "2b", 0.5, 0, 0.2757], ["Ge", "2a", 0, 0, 0.7243], ["Ge", "2b", 0.5, 0, 0.5636]], "relaxed_in": "r²SCAN", "starting_structure": "a calculated one from the Alexandria database"}, "ground_state": {"method": "r²SCAN", "program": "dft", "energy_above_hull_meV_per_atom": 50, "magnetic_order": "ferromagnetic", "kind_of_order_is_decided_in_this_method": false}, "notes_on_the_results": {"notes": ["With 2% less and more volume (steps of 0.02 in ln V), and the shape and atoms relaxed, in the same magnetic order, the pressure changes by +1.55 and −1.42 GPa, which is a bulk modulus of 74.3 GPa. Each 1% of volume changes a by 0.38%, b by 0.25% and c by 0.37%.", "The integral of the spin density's size, which is 0.07 μB per atom, changes by +1.15% when squeezed and by −1.06% when stretched, so d ln m/d ln V is −0.55. The net moment changes by +0.003 and −0.003 μB per formula unit.", "The remaining notes are on the crystal's structure and ground state.", "The magnetic order is undecided, since a rougher run with opposed spins, which are slight within the atomic spheres, ended near or below parallel spins and wasn't followed up. DFT often gives a metal weak moments that the real one lacks, so this one's may not be real."]}, "run_times": {"this_property": ["r²SCAN relaxation in a fixed cell, 8 runs (4 atoms, 2,048 k-points, spin-polarised): from 23 s to 2.9 min (both of those: 1 step) on 16 vCPUs, summing to 12 min."]}}